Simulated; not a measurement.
{"material": "amorphous SiO₂/largely crystalline HfO₂ with an oxide layer of 75% B and 25% Tm", "family": "dipole layers between amorphous silica and largely crystalline hafnia", "design": {"dopant": "Tm", "codopant": "B", "share": 75}, "added_cations_1e14_per_cm2": {"B": 5.44, "Tm": 1.81}, "method": "Learned potentials made this structure. NEP89 quenched the two films, and PET-MAD relaxed them, and then, with every mass set to 25 u, melted the middle of the stack at 5000 K, held it at 3200 K for 4.5 ps, cooled it to 1400 K in 9 ps and then to 100 K, and relaxed it. r²SCAN in our DFT code at 500 eV (PAW, Γ point, dipole correction) then relaxed it for up to 12 steps, towards 0.12 eV/Å. Atoms tagged 0 stayed where the potentials put them, and those tagged 2 moved as one body. The undoped stacks' and crystalline oxides' values were calculated beforehand in our DFT code, with the same PAW files. A threshold shift is the vacuum step of a blank, which is the same stack with a layer of HfO₂, less this stack's. The learned potential is poor for open 4f shells, so it melted Lu in place of Tm, and only the DFT relaxation tells the two apart. There Tm is trivalent, with its 4f electrons held in the core, so their levels are left out of the gap.", "check_against_measurements": "This method missed its check: for six elements, differences between mean shifts were 0.32 V off, where 0.25 was allowed and predicting no change gives 0.44. That supports a large change's direction, and not its size. The other quantities are unchecked. No measured shift was compared for B. No measured shift was compared for Tm.", "limits": "There is no silicon channel, gate metal or fixed charge, and the layer was put at the interface by hand. The potentials have no explicit long-range electrostatics. PET-MAD's energies favour large dipoles more than r²SCAN's do, so it probably exaggerates differences between layers. The slab's free faces can set its gap. The melt's height is fixed by an assumed volume for each oxide, which the added thickness mostly repeats.", "note": "This is one small glass. Its step scatters from glass to glass by 0.6 to 1.2 V, depending on the layer, so only the mean of many is a prediction. A state's shares are as our DFT code divides it among the atoms, and another division would give other shares.", "caution": "Some of these results are doubtful; see the notes after them.", "zero_of_the_shifts": "The blank only adds HfO₂ to HfO₂, which should shift nothing, yet its vacuum step lies 0.26 ± 0.05 V from that of the stack with no layer, for an unknown cause. So the zero of these shifts is unsure by about that much, and those from the blank were mostly more negative than the measured ones. This layer's mean shift is negative from the blank and positive from the stack with no layer, so the calculation doesn't show which way it moves a threshold.", "threshold_shift_of_all_cells_V": {"mean": -0.228, "standard_error": 0.086, "cells": 127, "mean_from_the_stack_with_no_layer": 0.036}, "left_out_of_the_mean_because": "the gap was under 0.2 eV", "r2SCAN": {"vacuum_step_hafnia_less_silica_eV": -3.922, "slab_gap_eV": 0.024, "highest_filled_state_shares": {"O": 0.96, "Si": 0.04, "Hf": 0.0, "B": 0.0, "Tm": 0.0}, "lowest_empty_state_shares": {"O": 0.4, "Si": 0.0, "Hf": 0.6, "B": 0.0, "Tm": 0.0}, "threshold_shift_V": 2.422, "largest_force_left_eV_per_angstrom": 0.066, "dopants": {"B": {"effective_coordination_number": 3.02, "oxygen_bond_angstrom": 1.377, "share_of_its_oxygens_on_Si": 0.25, "share_of_its_oxygens_on_Hf": 0.56}, "Tm": {"effective_coordination_number": 4.44, "oxygen_bond_angstrom": 2.164, "share_of_its_oxygens_on_Si": 0.3, "share_of_its_oxygens_on_Hf": 0.6}}, "Si_O_Si_bridges": 41, "oxygens_on_one_Si": 14, "O_O_bonds": 0}, "structure_from_the_learned_potentials": {"cell_angstrom": [10.5, 10.5, 29.0], "elements": "O Si O O O O Si O O O Si O O O Si O O Si O Si O Si O O O Si O Si Si O Si Si O O O O Si O O O O O Si O O O O O Si Si Si Si O O O O O O O O Si O O Si Si Si O O Si O Si O O Hf O Hf Hf Hf Hf O Hf O Hf Hf O O Hf O Hf O Hf O Hf O O Hf O O O Hf O Hf O O O O O O O O O O Hf O O O O O O O O O O O Hf Hf Hf O Hf O O Hf O O O O Hf O Hf O Hf O O O B O O O O O O B O O O B B O O B O Tm Tm B", "tags": "01010000100110100100010101110100001000111101111011010101101111101001001111221122122112121211222211111221222112212122211112221221111212111222212111111111111111111111", "positions_angstrom": [[2.121, 7.28, 5.333], [6.854, 0.902, 13.879], [10.264, 1.556, 8.068], [5.393, 0.734, 14.544], [2.691, 8.242, 7.822], [8.355, 8.876, 6.888], [4.831, 10.38, 6.217], [0.05, 10.174, 6.107], [2.532, 8.346, 15.327], [6.27, 8.581, 8.456], [0.687, 0.964, 6.844], [3.285, 7.85, 12.075], [1.308, 2.528, 10.123], [10.127, 7.461, 5.704], [2.109, 7.084, 11.293], [0.096, 8.623, 8.12], [5.405, 4.219, 6.483], [6.09, 5.032, 10.018], [1.073, 3.748, 7.673], [0.381, 2.865, 8.827], [3.674, 9.359, 5.638], [8.956, 4.682, 10.572], [3.021, 3.514, 5.81], [7.393, 9.985, 13.298], [0.8, 4.905, 5.349], [6.978, 3.207, 11.958], [2.876, 0.374, 14.898], [4.334, 0.591, 15.741], [0.868, 6.426, 5.917], [6.224, 3.458, 10.529], [1.425, 3.586, 6.098], [3.498, 0.993, 8.439], [4.831, 1.484, 5.743], [4.603, 10.494, 7.809], [7.856, 1.525, 14.95], [6.742, 6.724, 6.726], [9.913, 8.779, 6.658], [4.023, 2.496, 8.041], [3.315, 0.955, 10.06], [3.571, 3.282, 11.409], [10.264, 0.473, 17.138], [0.563, 0.94, 14.679], [6.857, 8.356, 6.97], [5.104, 5.587, 11.17], [2.488, 5.554, 10.963], [9.758, 3.906, 9.422], [7.652, 5.485, 9.995], [1.055, 6.288, 7.536], [3.765, 4.86, 11.715], [9.982, 6.714, 12.697], [1.317, 7.613, 8.425], [7.823, 8.523, 13.72], [0.813, 2.128, 5.694], [1.091, 7.075, 12.654], [2.126, 0.716, 7.587], [2.41, 2.951, 14.695], [6.553, 4.267, 13.137], [6.137, 9.443, 5.974], [8.534, 3.564, 11.682], [1.366, 7.657, 10.029], [2.577, 2.057, 11.017], [2.1, 1.433, 12.464], [3.748, 5.252, 13.28], [5.452, 5.758, 7.096], [9.012, 7.968, 16.435], [3.242, 7.932, 6.305], [4.287, 6.706, 6.489], [6.706, 1.739, 12.5], [4.372, 2.923, 6.498], [5.309, 5.519, 8.703], [1.979, 1.545, 14.076], [9.126, 8.077, 12.859], [4.198, 1.815, 19.648], [9.604, 3.763, 19.397], [2.542, 3.343, 21.646], [4.292, 4.757, 22.132], [3.588, 3.788, 16.075], [9.687, 0.466, 19.014], [4.292, 10.004, 22.145], [6.046, 5.869, 21.851], [6.408, 8.722, 19.449], [9.541, 3.339, 21.65], [0.792, 4.754, 22.132], [3.921, 7.894, 16.882], [1.848, 6.706, 17.278], [2.542, 0.617, 21.849], [2.499, 5.789, 19.01], [4.291, 8.63, 23.617], [3.053, 7.039, 13.891], [7.788, 3.381, 23.604], [9.512, 7.646, 19.692], [6.046, 0.562, 18.98], [9.543, 2.088, 23.234], [2.541, 8.591, 21.662], [4.289, 3.385, 23.603], [0.793, 10.002, 22.145], [8.392, 2.015, 19.104], [1.119, 7.261, 19.766], [0.567, 9.843, 20.018], [1.194, 9.812, 15.951], [9.732, 5.963, 14.094], [7.794, 4.755, 22.135], [0.792, 6.189, 23.663], [7.591, 7.188, 19.806], [4.293, 0.946, 23.662], [6.039, 3.344, 21.648], [6.04, 8.592, 21.662], [0.531, 2.069, 19.372], [7.78, 4.318, 20.059], [0.793, 0.944, 23.664], [0.795, 3.383, 23.602], [2.164, 5.612, 15.195], [2.542, 7.336, 23.241], [2.401, 3.932, 17.872], [7.798, 6.188, 23.665], [9.542, 0.612, 21.854], [6.044, 0.617, 21.851], [1.019, 4.523, 20.029], [8.523, 6.386, 16.735], [6.016, 3.728, 18.038], [4.827, 7.415, 14.898], [9.544, 5.867, 21.847], [9.54, 8.588, 21.66], [4.292, 6.19, 23.661], [6.473, 2.726, 19.53], [7.791, 10.002, 22.147], [6.043, 2.092, 23.232], [4.256, 9.897, 19.933], [2.442, 2.909, 19.601], [10.414, 8.324, 15.726], [9.122, 3.994, 17.36], [2.543, 2.093, 23.231], [4.263, 5.732, 16.997], [2.541, 5.869, 21.847], [3.834, 4.591, 19.98], [3.666, 7.478, 19.005], [2.318, 8.871, 19.544], [7.793, 0.943, 23.667], [9.544, 7.335, 23.241], [0.792, 8.63, 23.617], [6.044, 7.338, 23.243], [5.923, 7.796, 17.76], [7.788, 8.629, 23.618], [10.125, 3.683, 14.62], [9.467, 5.403, 17.306], [4.039, 1.9, 16.645], [5.339, 3.684, 15.135], [6.461, 5.709, 15.026], [9.786, 5.798, 18.646], [6.661, 7.433, 13.393], [7.914, 8.497, 15.371], [6.085, 4.475, 14.376], [9.169, 8.617, 17.949], [8.103, 9.787, 19.966], [4.611, 9.77, 16.598], [10.164, 4.946, 14.864], [4.785, 0.602, 19.428], [2.199, 9.481, 17.673], [9.781, 5.848, 11.365], [5.991, 6.878, 14.418], [0.112, 5.439, 16.231], [9.535, 2.134, 15.825], [6.361, 5.658, 17.325], [1.409, 5.985, 16.24]]}, "structure_after_r2SCAN": {"cell_angstrom": [10.5, 10.5, 29.0], "elements": "O Si O O O O Si O O O Si O O O Si O O Si O Si O Si O O O Si O Si Si O Si Si O O O O Si O O O O O Si O O O O O Si Si Si Si O O O O O O O O Si O O Si Si Si O O Si O Si O O Hf O Hf Hf Hf Hf O Hf O Hf Hf O O Hf O Hf O Hf O Hf O O Hf O O O Hf O Hf O O O O O O O O O O Hf O O O O O O O O O O O Hf Hf Hf O Hf O O Hf O O O O Hf O Hf O Hf O O O B O O O O O O B O O O B B O O B O Tm Tm B", "tags": "01010000100110100100010101110100001000111101111011010101101111101001001111221122122112121211222211111221222112212122211112221221111212111222212111111111111111111111", "positions_angstrom": [[2.121, 7.28, 5.333], [6.665, 0.626, 13.755], [10.264, 1.556, 8.068], [5.224, 0.4, 14.456], [2.691, 8.242, 7.822], [8.355, 8.876, 6.888], [4.831, 10.38, 6.217], [0.05, 10.174, 6.107], [2.384, 8.01, 15.307], [6.27, 8.581, 8.456], [0.687, 0.964, 6.844], [3.207, 7.611, 12.092], [1.283, 2.507, 10.136], [10.127, 7.461, 5.704], [2.022, 6.884, 11.288], [0.096, 8.623, 8.12], [5.405, 4.219, 6.483], [5.984, 4.887, 9.998], [1.073, 3.748, 7.673], [0.381, 2.865, 8.827], [3.674, 9.359, 5.638], [8.844, 4.464, 10.575], [3.021, 3.514, 5.81], [7.263, 9.71, 13.248], [0.8, 4.905, 5.349], [6.821, 2.924, 11.83], [2.72, 0.031, 14.814], [4.174, 0.251, 15.66], [0.868, 6.426, 5.917], [6.073, 3.276, 10.425], [1.425, 3.586, 6.098], [3.498, 0.993, 8.439], [4.831, 1.484, 5.743], [4.603, 10.494, 7.809], [7.649, 1.291, 14.823], [6.742, 6.724, 6.726], [9.913, 8.779, 6.658], [4.023, 2.496, 8.041], [3.28, 0.872, 10.046], [3.492, 3.05, 11.55], [10.081, 0.09, 17.023], [0.413, 0.6, 14.595], [6.857, 8.356, 6.97], [4.974, 5.377, 11.161], [2.362, 5.321, 11.077], [9.696, 3.826, 9.394], [7.549, 5.309, 10.08], [1.055, 6.288, 7.536], [3.684, 4.633, 11.761], [9.892, 6.466, 12.698], [1.317, 7.613, 8.425], [7.661, 8.238, 13.648], [0.813, 2.128, 5.694], [0.979, 6.898, 12.646], [2.126, 0.716, 7.587], [2.263, 2.611, 14.609], [6.408, 3.952, 13.05], [6.137, 9.443, 5.974], [8.389, 3.262, 11.583], [1.337, 7.507, 10.027], [2.488, 1.891, 11.017], [1.945, 1.136, 12.38], [3.758, 5.004, 13.343], [5.452, 5.758, 7.096], [8.868, 7.597, 16.347], [3.242, 7.932, 6.305], [4.287, 6.706, 6.489], [6.506, 1.456, 12.375], [4.372, 2.923, 6.498], [5.309, 5.519, 8.703], [1.825, 1.207, 13.987], [8.993, 7.795, 12.847], [4.014, 1.366, 19.556], [9.416, 3.312, 19.29], [2.345, 2.861, 21.551], [4.095, 4.275, 22.037], [3.451, 3.457, 15.962], [9.492, 0.016, 18.89], [4.095, 9.522, 22.05], [5.849, 5.387, 21.757], [6.217, 8.285, 19.362], [9.344, 2.857, 21.555], [0.595, 4.272, 22.037], [3.774, 7.545, 16.822], [1.698, 6.325, 17.231], [2.345, 0.135, 21.754], [2.326, 5.366, 18.947], [4.094, 8.148, 23.522], [2.921, 6.752, 13.855], [7.591, 2.9, 23.51], [9.328, 7.219, 19.604], [5.872, 0.116, 18.889], [9.346, 1.606, 23.139], [2.344, 8.109, 21.567], [4.092, 2.903, 23.508], [0.596, 9.52, 22.05], [8.206, 1.574, 18.969], [0.935, 6.826, 19.696], [0.344, 9.382, 19.921], [1.041, 9.467, 15.877], [9.665, 5.678, 14.08], [7.597, 4.273, 22.04], [0.595, 5.707, 23.568], [7.409, 6.75, 19.706], [4.096, 0.464, 23.567], [5.842, 2.862, 21.553], [5.843, 8.11, 21.567], [0.347, 1.622, 19.257], [7.597, 3.852, 19.968], [0.596, 0.463, 23.569], [0.598, 2.901, 23.508], [1.983, 5.291, 15.111], [2.345, 6.854, 23.146], [2.241, 3.542, 17.772], [7.601, 5.706, 23.571], [9.345, 0.13, 21.759], [5.847, 0.135, 21.757], [0.842, 4.064, 19.93], [8.384, 6.015, 16.646], [5.821, 3.313, 17.966], [4.697, 7.149, 14.868], [9.346, 5.385, 21.753], [9.343, 8.106, 21.566], [4.095, 5.708, 23.566], [6.279, 2.28, 19.421], [7.594, 9.52, 22.052], [5.846, 1.611, 23.138], [4.08, 9.454, 19.844], [2.263, 2.473, 19.472], [10.29, 7.945, 15.686], [8.919, 3.606, 17.25], [2.346, 1.611, 23.136], [4.116, 5.358, 16.899], [2.344, 5.387, 21.752], [3.653, 4.134, 19.904], [3.495, 7.058, 18.946], [2.122, 8.439, 19.46], [7.596, 0.461, 23.572], [9.347, 6.853, 23.146], [0.595, 8.148, 23.522], [5.847, 6.856, 23.148], [5.764, 7.392, 17.666], [7.59, 8.147, 23.524], [9.996, 3.353, 14.518], [9.311, 5.011, 17.219], [3.875, 1.568, 16.555], [5.253, 3.364, 15.102], [6.298, 5.413, 14.924], [9.611, 5.372, 18.573], [6.495, 7.16, 13.32], [7.775, 8.17, 15.307], [5.941, 4.164, 14.281], [8.996, 8.232, 17.875], [7.918, 9.338, 19.88], [4.428, 9.446, 16.56], [10.057, 4.609, 14.796], [4.609, 0.157, 19.335], [2.013, 9.118, 17.621], [9.71, 5.563, 11.407], [5.832, 6.592, 14.342], [-0.028, 5.037, 16.199], [9.365, 1.791, 15.711], [6.21, 5.24, 17.2], [1.254, 5.621, 16.184]]}, "notes_on_the_results": {"known_limit": "Where our DFT code holds a lanthanide's 4f shell in the core, it uses pslibrary's PAW files with an added f projector. That projector was set by agreement with VASP, so a repeat in VASP isn't wholly independent. "}, "run_times": ["melt and quench of 2 cells with the learned potential PET-MAD, 64 runs (164 atoms): 2,099 to 4,952 s each on 4 vCPUs (AMD EPYC, Intel Xeon).", "r²SCAN relaxation in our DFT code, 128 runs (164 atoms): 104 to 811 s each on 16 vCPUs (AMD EPYC, Intel Xeon).", "HSE06 single point in our DFT code, 4 runs (164 atoms): 453 to 1,046 s each on 16 vCPUs (AMD EPYC, Intel Xeon)."]}